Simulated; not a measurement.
{"formula": "Zn5TeSe4", "space_group": "R3m", "property": "effective masses", "method": {"name": "r²SCAN without spin–orbit coupling or phonons, as the bare bands' conductivity masses, averaged over each edge's carriers at 300 K", "program": "The DFT code and BoltzTraP2 26.3.1", "known_error": "In our tests against HSE06 with spin–orbit coupling, r²SCAN's mean masses were 8% off for the electrons of 12 semiconductors and 13% off for the holes of nine, which were mostly too light."}, "notes": ["A carrier's mass is the harmonic mean over directions.", "The distance to the next band is the least at one k-point, among the states within 0.1 eV of the edge.", "Spin–orbit coupling on its heavy atoms can change the masses markedly.", "Spin–orbit coupling splits a degenerate valence top, and can make the holes' density-of-states mass lighter.", "Values are capped at 50 mₑ. A heavier mass is only rough, and the interpolation's noise can make it far too light.", "The remaining notes are on the crystal's structure and ground state.", "With spin–orbit coupling a gap in r²SCAN is usually too narrow, so it needn't be nearer the real one than the gap without."], "caution": "The crystal's structure or ground state is in some doubt; see the notes after the results.", "structure": {"cell": {"a": 4.072, "c": 49.845}, "sites": [["Zn", "3a", 0, 0, 0], ["Zn", "3a", 0, 0, 0.1946], ["Zn", "3a", 0, 0, 0.398], ["Zn", "3a", 0, 0, 0.593], ["Zn", "3a", 0, 0, 0.7963], ["Te", "3a", 0, 0, 0.6459], ["Se", "3a", 0, 0, 0.049], ["Se", "3a", 0, 0, 0.2439], ["Se", "3a", 0, 0, 0.4473], ["Se", "3a", 0, 0, 0.8456]], "relaxed_in": "r²SCAN", "starting_structure": "a calculated one from the Alexandria database"}, "values": {"electron_mass_mₑ": 0.13, "electron_masses_by_direction_mₑ": {"in the ab plane": 0.13, "along c": 0.13}, "electron_density_of_states_mass_mₑ": 0.13, "effective_density_of_conduction_states_at_300_K_per_cm3": 1.1e+18, "conduction_bottom_at": "Γ", "distance_to_the_next_conduction_band_eV": 0.89, "hole_mass_mₑ": 0.67, "hole_masses_by_direction_mₑ": {"in the ab plane": 0.44, "along c": "over 50"}, "hole_density_of_states_mass_mₑ": 1.7, "effective_density_of_valence_states_at_300_K_per_cm3": 5.4e+19, "valence_top_at": "Γ", "distance_to_the_next_valence_band_eV": 0.0}, "ground_state": {"method": "r²SCAN", "program": "dft", "energy_above_hull_meV_per_atom": 20, "magnetic_order": "none"}, "notes_on_the_results": {"notes": ["Holes, whose edge lies at Γ: 0.44 mₑ in the ab plane and 630 along c, with a harmonic mean of 0.67. Their density-of-states mass, with all bands and valleys, is 1.68 mₑ. Two bands meet at the edge.", "The remaining notes are on the crystal's structure and ground state.", "Without spin–orbit coupling, a narrow gap in r²SCAN of a compound of Sb, Te, Hg or Tl can be too wide as well as too narrow."]}, "run_times": {"this_property": ["r²SCAN single point with band energies, 2 runs (10 atoms, 121 k-points): 20 s (bands at 56 k-points) and 21 s (bands at 28 k-points) on 4 vCPUs (AMD EPYC).", "r²SCAN single point with band energies, 4 runs (10 atoms, 121 k-points): from 13 s (bands at 126 k-points) to 27 s (bands at 320 k-points) on 16 vCPUs (AMD EPYC), summing to 82 s.", "BoltzTraP2, band interpolation and Boltzmann transport (10 atoms, 3 bands, 274 irreducible k-points): 6 s on 4 vCPUs (Intel Xeon).", "Together these used 25 vCPU-minutes."]}}